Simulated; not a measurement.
{"formula": "SmCu4Al8", "space_group": "I4/mmm", "property": "Bader charges", "method": {"name": "r²SCAN, with Bader's analysis of the density", "program": "our DFT code", "known_error": "In our tests on ten compounds of lanthanides with 4f in the core, our DFT code's charge on the lanthanide was 0.03 to 0.08 e higher than VASP's, and no other element's differed by more."}, "notes": ["Sites are numbered by element in the order of the structure's list, and are given only where an element's atoms differ by 0.05 e or more.", "A Bader charge is not an oxidation state: in a salt it's usually smaller, and in an alloy it also counts how the atoms share the space.", "Our own script averages the atoms' charges, and gives any maximum of the density on a bond between two like atoms of a non-metal or metalloid to those atoms.", "Electrons between the atoms, as in an electride, count as an atom's unless the density has a maximum there.", "The remaining notes are on the crystal's structure and ground state.", "Sm is calculated as trivalent, with its 4f electrons held in the core, so their moment and levels are left out. Its PAW file is pslibrary's, regenerated with an added f projector that was set by agreement with VASP."], "values": {"mean_charges_e": {"Sm": 1.26, "Cu": -1.43, "Al": 0.56}, "charges_of_unlike_sites_e": {"Al1": 0.47, "Al2": 0.65}, "mean_basin_volumes_Å3": {"Sm": 18.5, "Cu": 18.3, "Al": 13.1}}, "structure": {"cell": {"a": 8.767, "c": 5.112}, "sites": [["Sm", "2a", 0, 0, 0], ["Cu", "8f", 0.25, 0.25, 0.25], ["Al", "8i", 0.3488, 0, 0], ["Al", "8j", 0.2795, 0.5, 0]], "relaxed_in": "r²SCAN", "starting_structure": "a calculated one from the Materials Project"}, "ground_state": {"method": "r²SCAN", "program": "our DFT code", "energy_above_hull_meV_per_atom": 0, "magnetic_order_without_4f_moments": "none"}, "run_times": {"this_property": ["Our DFT code, r²SCAN single point with Bader charges (13 atoms, 500 k-points): 45 s on 4 vCPUs (AMD EPYC)."]}}